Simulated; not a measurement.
{"formula": "La2AuAl3", "space_group": "Fmmm", "property": "optical response and colour of a metal", "method": {"name": "r²SCAN", "program": "dft", "known_error": "In our tests on 21 metals, its reflectance near 633 nm missed the measured one by 4 percentage points in the median, but by 19 to 28 in copper, TiN and AuAl₂, and in an earlier test by 38 in VN."}, "notes": ["The spectrum is that of independent particles, without local fields or spin–orbit coupling. The free electrons' damping isn't calculated, but taken as 0.1 eV. The transitions between bands are smeared by 0.1 eV, and their lifetimes, which would smooth peaks and dips, are left out.", "A reflectance is a flat surface's at normal incidence, and the colour is that of its mirror reflection in daylight. They and ε are means over polarisations. The film is free-standing and has that mean ε, and the sunlight is AM1.5G. The sphere is far smaller than the wavelength, and a value for a range is a mean over photon energy.", "r²SCAN misplaces the f levels of La, so the transitions from or to them are unreliable.", "The lowest plasmon is taken as the first energy at which ε₁ rises through zero with an ε₂ under 2, or under 5 if that zero is sharp. The strongest peak of energy loss can lie far higher. Over 8 eV ε₁ often grazes zero, so the plasmon can be many eV wide, and another zero could have counted. Its energy hasn't been tested against measurement."], "structure": {"cell": {"a": 8.244, "b": 9.142, "c": 15.848}, "sites": [["La", "8f", 0.25, 0.25, 0.25], ["La", "8g", 0.2407, 0, 0], ["Au", "8i", 0, 0, 0.1685], ["Al", "8i", 0, 0, 0.3347], ["Al", "16m", 0, 0.2481, 0.4163]], "relaxed_in": "r²SCAN", "starting_structure": "a calculated one from the Alexandria database"}, "values": {"unscreened_plasma_energy_of_free_electrons_eV": 2.89, "least_unscreened_plasma_energy_over_polarisations_eV": 2.43, "polarisation_of_plasmon_and_onset": "along a", "lowest_plasmon_eV": 12.66, "interband_onset_eV": null, "reflectance_percent": {"450 nm": 48, "550 nm": 50, "633 nm": 50, "650 nm": 50}, "permittivity_at_633_nm": {"ε1": 0.23, "ε2": 16}, "interband_ε2": {"0.5 eV": 54, "0.75 eV": 32, "1 eV": 24, "1.25 eV": 26, "1.5 eV": 18, "2 eV": 16, "3 eV": 7.9, "5 eV": 9.7}, "colour_CIELAB": {"L*": 76, "a*": -1, "b*": 2, "C*": 2}, "sunlight_absorbed_by_an_opaque_piece_percent": 46, "daylight_through_a_10_nm_film_percent": 30, "width_of_hyperbolic_range_eV": 0.0, "absorption_of_a_small_sphere_in_water_um2_per_um3": {"400 to 700 nm": 21, "700 to 1350 nm": 7.0}, "mean_interband_ε2_from_800_to_2500_nm": 29}, "ground_state": {"method": "r²SCAN", "program": "dft", "energy_above_hull_meV_per_atom": 48, "magnetic_order": "none"}, "notes_on_the_results": {"notes": ["The free electrons' plasma energy is 2.89 eV (3.4 along a, 2.8 along b and 2.4 along c). The plasmon is given for light polarised along a, where the crystal conducts best. That polarisation's ε₁ first rises through zero at 1.41 eV, but with an ε₂ of 14 that is too damped to count as a plasmon. The lowest zero that is sharp, or has little loss, is the plasmon at 12.66 eV.", "Up to 8 eV, the mean ε₂ of the transitions between bands has a local peak of 11 at 4.4 eV. For light polarised along a, the ε₂ of the transitions between bands is already over 1 at 0.3 eV, the lowest energy that is looked at, so no onset is given. A clear window, in which it stays under 1 just above the plasmon, is looked for only where the plasmon lies under 5 eV.", "At 633 nm, by axis, ε is −2.4 + 18i along a, 0.69 + 14i along b and 2.4 + 15i along c. Depending on the polarisation, it reflects 55% along a, 48% along b and 47% along c, a contrast of 8 points.", "Between 0.5 and 5 eV, a small sphere of it in water absorbs with its most prominent peak at 3.04 eV, where its cross-section for each volume is 38 μm² per μm³ and ε is −1.7 + 7.2i for the polarisation that absorbs most. By 5 eV that cross-section has risen further, to 56. The sphere's plasmon needs ε₁ near −3.5 and a small ε₂.", "From 1.88 eV to 2.49 eV, ε₁ is negative for one polarisation and positive for another, and that is the widest of several such stretches. But to count as hyperbolic it has to be larger in size than ε₂ in both, and no such range is 0.05 eV wide. Within that stretch it comes nearest at 2.08 eV, where ε is −3.4 + 16i along a, 1.4 + 15i along b and 3.0 + 16i along c.", "The remaining notes are on the crystal's structure and ground state.", "Another structure of this formula, one from Alexandria in space group P6_3/mmc, lies 10 meV per atom below the crystal."]}, "run_times": {"this_property": ["r²SCAN single point with independent-particle optics (12 atoms, 243 k-points, 182 bands, k·p interpolation between the k-points): 1.7 min on 4 vCPUs (AMD EPYC)."]}}